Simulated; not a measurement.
{"material": "amorphous Ga₀.₉In₀.₁O₁.₅ on Si", "family": "amorphous insulators on silicon, germanium and other cubic channels", "design": {"channel": "Si", "host": "Ga", "guest": "In", "share": 0.1, "nitrogen": 0}, "what": "one periodic stack of amorphous Ga₀.₉In₀.₁O₁.₅ and Si(001), with two interfaces", "formula": "Ga49In5O97Si88", "method": "A stack is periodic, with two abrupt interfaces on Si(001), and has no native oxide, interlayer, hydrogen or fixed charge. The insulator has just enough extra anions to take the electrons of the faces' cut bonds. The insulator was melted and quenched between the faces by the learned potential PET-MAD, with every mass set to 25 u, under restraints that keep the channel whole, its back bonds free of anions, the anions apart and the film unpolarised. Then r²SCAN relaxed it for up to about eight steps at one k-point, with the channel's inner planes held, and lined up the two sides by the potentials at their atoms. The insulator's edges are medians over 6 cells of the glass alone, which PET-MAD quenched and r²SCAN relaxed. They are from PBE0 with 1/ε∞ of exact exchange, in one snapshot of PET-MAD's zero-point and 300 K vibrations. The channel's edges are HSE06's at r²SCAN's lattice, with the valence edge raised as spin–orbit coupling raises r²SCAN's. The code is our DFT code, but for the channel's lattice and spin–orbit shift and the glass's ε∞, which are VASP's.", "check_against_measurements": {"summary": "This method failed its check, against internal photoemission from one group on 12 channels and photoemission from seven groups on silicon. Between channels, a change in the insulator's conduction edge over the channel's valence edge was 0.68 eV off (root mean square), where 0.5 was allowed and predicting no change gives 0.70. A change of insulator was 0.69 eV off for electrons, against 0.64, and 0.87 for holes, against 0.92. Without silica, both were about twice as far off as predicting no change. Against internal photoemission, the conduction edges of insulators other than silica lay 0.5 eV too low on silicon, on average, and 0.5 eV too high on germanium. Barriers for holes were 0.7 eV too high on average, and Al₂O₃'s and HfO₂'s on silicon 0.9 to 2.3 eV too high. Nine of the alloy channels weren't compared, SiGe among them. The channel's gap, which the barrier for electrons subtracts, is unchecked, as are the density, the permittivity and the bonds.", "properties": {}}, "caveats": ["The potential feels no long-range field, and it sets where the ions near the interface end up, and so the interface's dipole. Melting eight pairs again in r²SCAN moved their mean barriers by up to 0.7 eV, and the standard errors leave that out.", "A stack has a gap if r²SCAN gives it over 0.3 eV at its one k-point. The others are averaged in, and the mean is unsound if they are the majority.", "By our own rule, a cell is partly crystallised if its cations' strongest Bragg peak is over half a perfect crystal's. Glassy ones have 0.15 to 0.4 of it, and some lie between.", "The hybrid's gaps of these glasses can miss those of real films by about 2 eV either way. Silica's is 9.9 eV against a measured 8.9 (Afanas'ev and Stesmans, 2000)."], "this_stack": {"electron_barrier_ev": null, "hole_barrier_ev": null, "r2scan_gap_at_one_k_point_ev": 0.002}, "mean_of_all_stacks": {"electron_barrier_ev": null, "hole_barrier_ev": null, "percent_with_a_gap": 10.0}, "partly_crystallised": false, "strongest_bragg_peak_of_the_cations": 0.273, "mean_atom_of_the_channel_faces": {"bonds_to_insulator_anions": 2.0, "bonds_to_insulator_cations": 0.0, "bonds_along_the_face": 0.0, "share_with_under_four_bonds": 0.0}, "largest_force_left_ev_angstrom": 0.068, "quench_ps": 15.0, "structure_from_learned_potential": {"lattice_angstrom": [[10.88, 0.0, 0.0], [0.0, 10.88, 0.0], [0.0, 0.0, 31.76]], "sites_fractional": [["Si", 0.028, 0.0221, 0.4305], ["Si", 0.2416, 0.2284, 0.4289], ["Si", 0.9685, 0.4707, 0.4289], ["Si", 0.2777, 0.7737, 0.432], ["Si", 0.4884, 0.985, 0.433], ["Si", 0.7728, 0.2537, 0.4266], ["Si", 0.5239, 0.5225, 0.4289], ["Si", 0.7298, 0.7294, 0.4264], ["Si", 0.1284, 0.3756, 0.3884], ["Si", 0.3818, 0.1219, 0.3863], ["Si", 0.1299, 0.8732, 0.3881], ["Si", 0.3768, 0.6264, 0.3877], ["Si", 0.6273, 0.3718, 0.3873], ["Si", 0.8831, 0.1199, 0.3844], ["Si", 0.6252, 0.8782, 0.3867], ["Si", 0.8729, 0.6195, 0.3851], ["Si", 0.0055, 0.2517, 0.3429], ["Si", 0.2518, 1.0, 0.3433], ["Si", 0.001, 0.7494, 0.3445], ["Si", 0.2499, 0.5017, 0.3446], ["Si", 0.5013, 0.2505, 0.3436], ["Si", 0.7511, 0.9989, 0.3433], ["Si", 0.4996, 0.7528, 0.3434], ["Si", 0.7477, 0.4974, 0.3422], ["Si", 0.125, 0.125, 0.2997], ["Si", 0.375, 0.375, 0.2997], ["Si", 0.125, 0.625, 0.2997], ["Si", 0.375, 0.875, 0.2997], ["Si", 0.625, 0.125, 0.2997], ["Si", 0.875, 0.375, 0.2997], ["Si", 0.625, 0.625, 0.2997], ["Si", 0.875, 0.875, 0.2997], ["Si", 0.0, 0.0, 0.2569], ["Si", 0.25, 0.25, 0.2569], ["Si", 0.0, 0.5, 0.2569], ["Si", 0.25, 0.75, 0.2569], ["Si", 0.5, 0.0, 0.2569], ["Si", 0.75, 0.25, 0.2569], ["Si", 0.5, 0.5, 0.2569], ["Si", 0.75, 0.75, 0.2569], ["Si", 0.125, 0.375, 0.2141], ["Si", 0.375, 0.125, 0.2141], ["Si", 0.125, 0.875, 0.2141], ["Si", 0.375, 0.625, 0.2141], ["Si", 0.625, 0.375, 0.2141], ["Si", 0.875, 0.125, 0.2141], ["Si", 0.625, 0.875, 0.2141], ["Si", 0.875, 0.625, 0.2141], ["Si", 0.0, 0.25, 0.1713], ["Si", 0.25, 0.0, 0.1713], ["Si", 0.0, 0.75, 0.1713], ["Si", 0.25, 0.5, 0.1713], ["Si", 0.5, 0.25, 0.1713], ["Si", 0.75, 0.0, 0.1713], ["Si", 0.5, 0.75, 0.1713], ["Si", 0.75, 0.5, 0.1713], ["Si", 0.125, 0.125, 0.1285], ["Si", 0.375, 0.375, 0.1285], ["Si", 0.125, 0.625, 0.1285], ["Si", 0.375, 0.875, 0.1285], ["Si", 0.625, 0.125, 0.1285], ["Si", 0.875, 0.375, 0.1285], ["Si", 0.625, 0.625, 0.1285], ["Si", 0.875, 0.875, 0.1285], ["Si", 0.0013, 0.9961, 0.0844], ["Si", 0.2502, 0.2505, 0.0851], ["Si", 0.9983, 0.4981, 0.0836], ["Si", 0.2535, 0.7479, 0.0839], ["Si", 0.5014, 0.9949, 0.0858], ["Si", 0.7553, 0.2493, 0.0854], ["Si", 0.5002, 0.4973, 0.0843], ["Si", 0.7533, 0.7485, 0.0848], ["Si", 0.1192, 0.3657, 0.0403], ["Si", 0.3781, 0.1225, 0.0444], ["Si", 0.1268, 0.8712, 0.0405], ["Si", 0.3769, 0.6203, 0.0392], ["Si", 0.6314, 0.3731, 0.0426], ["Si", 0.8773, 0.123, 0.0415], ["Si", 0.6254, 0.8695, 0.0422], ["Si", 0.8746, 0.6254, 0.0395], ["Si", 0.0197, 0.2174, 0.9938], ["Si", 0.2366, 0.0192, 0.0008], ["Si", 0.0223, 0.7271, 0.9956], ["Si", 0.2243, 0.5103, 0.9994], ["Si", 0.5272, 0.2229, 0.0029], ["Si", 0.7308, 0.0166, 0.0012], ["Si", 0.5266, 0.7255, 0.9967], ["Si", 0.7314, 0.5157, 0.9968], ["Ga", 0.0656, 0.7091, 0.8999], ["Ga", 0.948, 0.22, 0.8916], ["O", 0.015, 0.9805, 0.4819], ["O", 0.3781, 0.9015, 0.8718], ["O", 0.7855, 0.4564, 0.9541], ["O", 0.3206, 0.5397, 0.7584], ["O", 0.9983, 0.4618, 0.7196], ["Ga", 0.776, 0.9813, 0.9042], ["In", 0.7198, 0.3626, 0.5695], ["O", 0.2174, 0.7579, 0.4802], ["O", 0.7662, 0.2097, 0.7115], ["O", 0.9917, 0.7679, 0.948], ["Ga", 0.4747, 0.7833, 0.6586], ["O", 0.9748, 0.2457, 0.9465], ["O", 0.7315, 0.162, 0.463], ["Ga", 0.6795, 0.211, 0.8482], ["Ga", 0.1186, 0.134, 0.8034], ["O", 0.3844, 0.1284, 0.5728], ["O", 0.4346, 0.4878, 0.9023], ["Ga", 0.5243, 0.4701, 0.6459], ["Ga", 0.6596, 0.1327, 0.5145], ["Ga", 0.0058, 0.909, 0.7345], ["O", 0.0607, 0.7255, 0.6272], ["O", 0.6085, 0.9468, 0.7193], ["O", 0.1347, 0.3633, 0.6151], ["Ga", 0.1589, 0.9085, 0.5035], ["Ga", 0.2485, 0.6962, 0.5457], ["O", 0.8471, 0.8142, 0.6249], ["O", 0.894, 0.5485, 0.7943], ["O", 0.1145, 0.4226, 0.8052], ["O", 0.2844, 0.0151, 0.5097], ["Ga", 0.3502, 0.8491, 0.9285], ["Ga", 0.1292, 0.1854, 0.6089], ["Ga", 0.2829, 0.1893, 0.527], ["O", 0.5214, 0.1391, 0.8484], ["O", 0.5289, 0.0305, 0.4799], ["O", 0.1231, 0.1847, 0.5498], ["O", 0.793, 0.1409, 0.8847], ["Ga", 0.6991, 0.8928, 0.7659], ["O", 0.1377, 0.8312, 0.5553], ["Ga", 0.521, 0.967, 0.8511], ["O", 0.1574, 0.8661, 0.7079], ["In", 0.448, 0.9586, 0.54], ["O", 0.3157, 0.8397, 0.7808], ["O", 0.8699, 0.3619, 0.4416], ["Ga", 0.3626, 0.3441, 0.9271], ["Ga", 0.9753, 0.4205, 0.615], ["O", 0.3311, 0.3576, 0.5461], ["O", 0.6272, 0.0079, 0.5543], ["O", 0.9366, 0.7416, 0.7177], ["O", 0.299, 0.6158, 0.5999], ["O", 0.5529, 0.9294, 0.7955], ["O", 0.2454, 0.1266, 0.647], ["Ga", 0.2922, 0.5769, 0.9002], ["Ga", 0.9804, 0.8082, 0.5826], ["O", 0.4849, 0.7841, 0.9526], ["O", 0.2232, 0.6167, 0.6891], ["Ga", 0.2343, 0.5453, 0.8104], ["Ga", 0.259, 0.4514, 0.5867], ["O", 0.2403, 0.7214, 0.9228], ["O", 0.9162, 0.2817, 0.6442], ["O", 0.5794, 0.5332, 0.7987], ["Ga", 0.5383, 0.6679, 0.5716], ["O", 0.0434, 0.1157, 0.856], ["O", 0.904, 0.3759, 0.8712], ["O", 0.6269, 0.1185, 0.9872], ["O", 0.4118, 0.7627, 0.5458], ["O", 0.9235, 0.6894, 0.5429], ["O", 0.8686, 0.9199, 0.5531], ["O", 0.0071, 0.0673, 0.61], ["O", 0.4563, 0.4779, 0.4708], ["In", 0.7671, 0.7418, 0.8565], ["O", 0.9068, 0.4349, 0.5623], ["O", 0.7124, 0.444, 0.7374], ["Ga", 0.7166, 0.913, 0.5969], ["Ga", 0.3773, 0.2406, 0.8413], ["Ga", 0.7317, 0.5684, 0.7786], ["O", 0.3164, 0.8505, 0.6415], ["Ga", 0.61, 0.0361, 0.6687], ["O", 0.2813, 0.1736, 0.7961], ["O", 0.7936, 0.9614, 0.9593], ["O", 0.29, 0.2483, 0.8887], ["O", 0.6723, 0.5883, 0.8751], ["Ga", 0.92, 0.7031, 0.6601], ["O", 0.5682, 0.508, 0.5567], ["O", 0.4741, 0.2831, 0.9611], ["O", 0.4047, 0.3999, 0.8225], ["O", 0.2968, 0.9782, 0.9571], ["O", 0.6298, 0.6248, 0.4416], ["O", 0.5692, 0.9002, 0.6335], ["O", 0.5859, 0.2815, 0.5295], ["Ga", 0.3494, 0.1974, 0.7408], ["Ga", 0.2829, 0.8044, 0.8357], ["O", 0.9213, 0.6339, 0.875], ["O", 0.1327, 0.1208, 0.9886], ["O", 0.117, 0.6111, 0.9912], ["In", 0.9529, 0.0929, 0.5424], ["O", 0.4942, 0.2788, 0.7552], ["O", 0.3017, 0.2554, 0.4738], ["O", 0.0773, 0.9722, 0.7878], ["Ga", 0.2202, 0.7085, 0.6403], ["O", 0.4735, 0.4745, 0.7023], ["Ga", 0.7959, 0.7842, 0.5226], ["O", 0.0112, 0.2166, 0.7681], ["O", 0.3393, 0.6441, 0.8426], ["O", 0.7336, 0.7389, 0.7884], ["Ga", 0.9966, 0.5438, 0.5277], ["O", 0.7858, 0.7977, 0.4672], ["O", 0.2565, 0.4611, 0.9515], ["O", 0.7497, 0.0503, 0.636], ["O", 0.8498, 0.9648, 0.7672], ["O", 0.1331, 0.6687, 0.7758], ["O", 0.4223, 0.7735, 0.7139], ["O", 0.6464, 0.3601, 0.8707], ["O", 0.0076, 0.5361, 0.4716], ["O", 0.8957, 0.5384, 0.648], ["O", 0.6285, 0.6201, 0.9849], ["Ga", 0.4655, 0.4527, 0.7663], ["Ga", 0.447, 0.9117, 0.7492], ["Ga", 0.7679, 0.4607, 0.898], ["Ga", 0.898, 0.109, 0.6523], ["O", 0.7428, 0.2022, 0.794], ["Ga", 0.9943, 0.6077, 0.7505], ["In", 0.8113, 0.3957, 0.6837], ["O", 0.1385, 0.555, 0.872], ["O", 0.9646, 0.0524, 0.703], ["O", 0.5082, 0.1666, 0.666], ["O", 0.1277, 0.1321, 0.4354], ["Ga", 0.0182, 0.9431, 0.8423], ["Ga", 0.9917, 0.4999, 0.8441], ["O", 0.1581, 0.549, 0.5443], ["Ga", 0.5353, 0.4892, 0.8553], ["Ga", 0.2568, 0.7307, 0.7375], ["O", 0.6706, 0.7681, 0.5609], ["O", 0.529, 0.6414, 0.6314], ["Ga", 0.8704, 0.1284, 0.7499], ["O", 0.2381, 0.3207, 0.7211], ["O", 0.1262, 0.8243, 0.8587], ["O", 0.8001, 0.1957, 0.5465], ["Ga", 0.4005, 0.2018, 0.6248], ["O", 0.3888, 0.8726, 0.4398], ["O", 0.6719, 0.3967, 0.6339], ["O", 0.65, 0.896, 0.8782], ["Ga", 0.089, 0.3583, 0.7514], ["Ga", 0.2543, 0.977, 0.6769], ["O", 0.354, 0.0383, 0.7216], ["Ga", 0.3043, 0.4716, 0.7006], ["O", 0.8831, 0.8939, 0.8693], ["Ga", 0.6619, 0.2796, 0.7507], ["Ga", 0.475, 0.405, 0.5209], ["O", 0.3794, 0.3801, 0.6307]]}, "structure_after_r2scan": {"lattice_angstrom": [[10.88, 0.0, 0.0], [0.0, 10.88, 0.0], [0.0, 0.0, 31.76]], "sites_fractional": [["Si", 0.0252, 0.0282, 0.4297], ["Si", 0.2395, 0.2311, 0.4281], ["Si", 0.9651, 0.4738, 0.4286], ["Si", 0.2756, 0.7777, 0.432], ["Si", 0.4852, 0.9869, 0.4327], ["Si", 0.7717, 0.256, 0.4271], ["Si", 0.5211, 0.5272, 0.4289], ["Si", 0.7275, 0.7312, 0.4259], ["Si", 0.1266, 0.3792, 0.3885], ["Si", 0.3791, 0.123, 0.3859], ["Si", 0.1272, 0.876, 0.3884], ["Si", 0.374, 0.6292, 0.3877], ["Si", 0.6238, 0.373, 0.3885], ["Si", 0.8799, 0.1225, 0.3841], ["Si", 0.6234, 0.8805, 0.3865], ["Si", 0.8708, 0.6215, 0.3846], ["Si", 0.0053, 0.2524, 0.3432], ["Si", 0.2508, 0.9997, 0.3434], ["Si", 0.0006, 0.7498, 0.3444], ["Si", 0.2498, 0.5024, 0.3443], ["Si", 0.5011, 0.2508, 0.3437], ["Si", 0.7507, 0.9993, 0.343], ["Si", 0.4989, 0.7533, 0.3435], ["Si", 0.7461, 0.4963, 0.3428], ["Si", 0.125, 0.125, 0.2997], ["Si", 0.375, 0.375, 0.2997], ["Si", 0.125, 0.625, 0.2997], ["Si", 0.375, 0.875, 0.2997], ["Si", 0.625, 0.125, 0.2997], ["Si", 0.875, 0.375, 0.2997], ["Si", 0.625, 0.625, 0.2997], ["Si", 0.875, 0.875, 0.2997], ["Si", 0.0, 0.0, 0.2569], ["Si", 0.25, 0.25, 0.2569], ["Si", 0.0, 0.5, 0.2569], ["Si", 0.25, 0.75, 0.2569], ["Si", 0.5, 0.0, 0.2569], ["Si", 0.75, 0.25, 0.2569], ["Si", 0.5, 0.5, 0.2569], ["Si", 0.75, 0.75, 0.2569], ["Si", 0.125, 0.375, 0.2141], ["Si", 0.375, 0.125, 0.2141], ["Si", 0.125, 0.875, 0.2141], ["Si", 0.375, 0.625, 0.2141], ["Si", 0.625, 0.375, 0.2141], ["Si", 0.875, 0.125, 0.2141], ["Si", 0.625, 0.875, 0.2141], ["Si", 0.875, 0.625, 0.2141], ["Si", 0.0, 0.25, 0.1713], ["Si", 0.25, 0.0, 0.1713], ["Si", 0.0, 0.75, 0.1713], ["Si", 0.25, 0.5, 0.1713], ["Si", 0.5, 0.25, 0.1713], ["Si", 0.75, 0.0, 0.1713], ["Si", 0.5, 0.75, 0.1713], ["Si", 0.75, 0.5, 0.1713], ["Si", 0.125, 0.125, 0.1285], ["Si", 0.375, 0.375, 0.1285], ["Si", 0.125, 0.625, 0.1285], ["Si", 0.375, 0.875, 0.1285], ["Si", 0.625, 0.125, 0.1285], ["Si", 0.875, 0.375, 0.1285], ["Si", 0.625, 0.625, 0.1285], ["Si", 0.875, 0.875, 0.1285], ["Si", 0.0002, 0.9982, 0.0848], ["Si", 0.2486, 0.2516, 0.0855], ["Si", 0.9962, 0.4998, 0.0842], ["Si", 0.2515, 0.75, 0.0844], ["Si", 0.4994, 0.9973, 0.086], ["Si", 0.753, 0.2515, 0.0854], ["Si", 0.4997, 0.4985, 0.0846], ["Si", 0.7506, 0.7502, 0.0852], ["Si", 0.1159, 0.3671, 0.0412], ["Si", 0.3758, 0.1252, 0.0445], ["Si", 0.1256, 0.8744, 0.0409], ["Si", 0.3746, 0.6226, 0.0403], ["Si", 0.6294, 0.3755, 0.0418], ["Si", 0.8751, 0.1245, 0.0419], ["Si", 0.6221, 0.8713, 0.0425], ["Si", 0.8711, 0.6263, 0.0403], ["Si", 0.0167, 0.2203, 0.9954], ["Si", 0.2344, 0.023, 0.0014], ["Si", 0.0183, 0.7299, 0.9985], ["Si", 0.2203, 0.5146, 0.0024], ["Si", 0.5236, 0.2258, 0.0031], ["Si", 0.7273, 0.0189, 0.0025], ["Si", 0.5212, 0.7286, 0.9979], ["Si", 0.7282, 0.5202, 0.9969], ["Ga", 0.0516, 0.7122, 0.9033], ["Ga", 0.9386, 0.2332, 0.8932], ["O", 0.0068, 0.9862, 0.481], ["O", 0.366, 0.9041, 0.8714], ["O", 0.7796, 0.4671, 0.9527], ["O", 0.3235, 0.5546, 0.7566], ["O", 0.9809, 0.4709, 0.7216], ["Ga", 0.7633, 0.9962, 0.9057], ["In", 0.7102, 0.369, 0.5696], ["O", 0.2114, 0.7623, 0.48], ["O", 0.756, 0.2227, 0.7123], ["O", 0.9813, 0.7713, 0.951], ["Ga", 0.4629, 0.7938, 0.6582], ["O", 0.9688, 0.2513, 0.9483], ["O", 0.7356, 0.1656, 0.4649], ["Ga", 0.6697, 0.2256, 0.8495], ["Ga", 0.1075, 0.1415, 0.8047], ["O", 0.3734, 0.137, 0.5714], ["O", 0.4211, 0.4936, 0.9017], ["Ga", 0.512, 0.4812, 0.641], ["Ga", 0.6515, 0.14, 0.5144], ["Ga", 0.9945, 0.9203, 0.7344], ["O", 0.0498, 0.7435, 0.6279], ["O", 0.5973, 0.9602, 0.7198], ["O", 0.1232, 0.3694, 0.6131], ["Ga", 0.1504, 0.9137, 0.5022], ["Ga", 0.2376, 0.7034, 0.544], ["O", 0.8328, 0.8201, 0.6233], ["O", 0.8876, 0.5629, 0.7958], ["O", 0.1107, 0.4367, 0.8064], ["O", 0.2753, 0.0207, 0.5085], ["Ga", 0.3451, 0.8535, 0.9293], ["Ga", 0.1218, 0.192, 0.6065], ["Ga", 0.2729, 0.1959, 0.5253], ["O", 0.5094, 0.1537, 0.8488], ["O", 0.5257, 0.0357, 0.4795], ["O", 0.1133, 0.1913, 0.5477], ["O", 0.782, 0.1552, 0.8863], ["Ga", 0.6879, 0.9052, 0.7661], ["O", 0.1262, 0.8378, 0.5541], ["Ga", 0.5049, 0.9802, 0.8513], ["O", 0.1475, 0.8812, 0.7085], ["In", 0.439, 0.9664, 0.5386], ["O", 0.3066, 0.8479, 0.782], ["O", 0.8689, 0.3639, 0.442], ["Ga", 0.3576, 0.3501, 0.929], ["Ga", 0.9642, 0.4277, 0.6149], ["O", 0.3172, 0.3661, 0.544], ["O", 0.6153, 0.0192, 0.5556], ["O", 0.9236, 0.7539, 0.7172], ["O", 0.2859, 0.6237, 0.5993], ["O", 0.5419, 0.9433, 0.7959], ["O", 0.2364, 0.1366, 0.6457], ["Ga", 0.2761, 0.5809, 0.9034], ["Ga", 0.9691, 0.8153, 0.5816], ["O", 0.4785, 0.7863, 0.9536], ["O", 0.212, 0.6294, 0.6884], ["Ga", 0.2532, 0.5303, 0.8091], ["Ga", 0.2465, 0.4593, 0.585], ["O", 0.2318, 0.7303, 0.924], ["O", 0.9024, 0.2931, 0.6451], ["O", 0.5681, 0.55, 0.7993], ["Ga", 0.527, 0.6773, 0.5702], ["O", 0.0327, 0.1239, 0.8575], ["O", 0.8975, 0.3855, 0.8706], ["O", 0.6235, 0.1206, 0.9883], ["O", 0.4, 0.7715, 0.5455], ["O", 0.9112, 0.6943, 0.5431], ["O", 0.858, 0.9273, 0.5521], ["O", 0.9967, 0.0786, 0.6086], ["O", 0.45, 0.4886, 0.471], ["In", 0.7493, 0.758, 0.8581], ["O", 0.8952, 0.4422, 0.5621], ["O", 0.695, 0.4565, 0.7394], ["Ga", 0.7059, 0.9218, 0.5963], ["Ga", 0.3645, 0.2537, 0.8417], ["Ga", 0.7248, 0.5815, 0.7809], ["O", 0.3055, 0.8613, 0.6414], ["Ga", 0.6019, 0.0451, 0.6684], ["O", 0.2702, 0.1841, 0.7969], ["O", 0.7886, 0.9662, 0.9596], ["O", 0.2797, 0.2613, 0.8894], ["O", 0.6521, 0.6076, 0.8771], ["Ga", 0.908, 0.7138, 0.6596], ["O", 0.5505, 0.5137, 0.5585], ["O", 0.4725, 0.282, 0.9599], ["O", 0.389, 0.413, 0.8213], ["O", 0.2955, 0.9854, 0.9572], ["O", 0.6286, 0.6272, 0.4423], ["O", 0.561, 0.9086, 0.6338], ["O", 0.5777, 0.2899, 0.5284], ["Ga", 0.3379, 0.2118, 0.7416], ["Ga", 0.2648, 0.8072, 0.8361], ["O", 0.8958, 0.6356, 0.8778], ["O", 0.1296, 0.1241, 0.9891], ["O", 0.1153, 0.6162, 0.9923], ["In", 0.9424, 0.1002, 0.5401], ["O", 0.4837, 0.2962, 0.754], ["O", 0.3043, 0.2588, 0.4725], ["O", 0.0648, 0.9804, 0.7893], ["Ga", 0.2095, 0.7192, 0.6392], ["O", 0.4625, 0.4892, 0.6978], ["Ga", 0.7865, 0.791, 0.5217], ["O", 0.0012, 0.2269, 0.7697], ["O", 0.3168, 0.6469, 0.8445], ["O", 0.7235, 0.7528, 0.7897], ["Ga", 0.9847, 0.5493, 0.5271], ["O", 0.7837, 0.8017, 0.4663], ["O", 0.254, 0.4654, 0.9544], ["O", 0.7427, 0.0565, 0.6366], ["O", 0.839, 0.9765, 0.7662], ["O", 0.1248, 0.6787, 0.7735], ["O", 0.4114, 0.7872, 0.7138], ["O", 0.6437, 0.3803, 0.8677], ["O", 0.0006, 0.5427, 0.4713], ["O", 0.8882, 0.5482, 0.6481], ["O", 0.6236, 0.6239, 0.9862], ["Ga", 0.4756, 0.4743, 0.7586], ["Ga", 0.4346, 0.9244, 0.7498], ["Ga", 0.7677, 0.4884, 0.8966], ["Ga", 0.8898, 0.1207, 0.6515], ["O", 0.7316, 0.2093, 0.7951], ["Ga", 0.9845, 0.6214, 0.7504], ["In", 0.7978, 0.4094, 0.6845], ["O", 0.1149, 0.559, 0.8821], ["O", 0.9554, 0.0653, 0.7027], ["O", 0.4995, 0.1743, 0.6641], ["O", 0.1238, 0.1384, 0.4371], ["Ga", 0.0067, 0.9518, 0.8444], ["Ga", 0.9874, 0.5112, 0.8453], ["O", 0.1455, 0.5573, 0.5442], ["Ga", 0.5247, 0.503, 0.8558], ["Ga", 0.2446, 0.7447, 0.7374], ["O", 0.658, 0.7781, 0.5589], ["O", 0.5165, 0.6539, 0.6299], ["Ga", 0.8618, 0.1399, 0.7497], ["O", 0.2267, 0.3363, 0.7227], ["O", 0.1073, 0.825, 0.8594], ["O", 0.7895, 0.2014, 0.5483], ["Ga", 0.3916, 0.2102, 0.6234], ["O", 0.388, 0.8737, 0.4416], ["O", 0.6621, 0.4083, 0.6333], ["O", 0.6349, 0.9148, 0.8796], ["Ga", 0.0762, 0.3698, 0.7527], ["Ga", 0.2446, 0.9893, 0.6768], ["O", 0.3423, 0.052, 0.7223], ["Ga", 0.2922, 0.4854, 0.7005], ["O", 0.8689, 0.9056, 0.8707], ["Ga", 0.6516, 0.2864, 0.7521], ["Ga", 0.4635, 0.4104, 0.5202], ["O", 0.3702, 0.3869, 0.6276]]}, "definitions": "The barrier for holes is the channel's valence edge less the insulator's, and that for electrons is the insulator's conduction edge less the channel's. By our own rule, the glass's valence edge passes over one filled level for every 20 anions, which in oxides usually puts it 0.2 to 0.7 eV under the highest, and with nitrogen can put it further. Its conduction edge passes over up to as many empty levels that are spread over fewer than ten atoms.", "notes_on_the_results": {"why_null": "Most of this design's stacks have no gap, so charge can cross their interfaces and pin the line-up. The mean barriers are left null, as are those of each stack with no gap."}, "run_times": ["r²SCAN and HSE06 on the channel's crystal in our DFT code (8 atoms): 26 s on 16 vCPUs (Intel Xeon).", "melt, quench and vibrations of the glass with PET-MAD, 6 runs (125 atoms): 2,489 to 2,679 s each on 4 vCPUs (AMD EPYC).", "r²SCAN relaxation of the glass in our DFT code, 6 runs (125 atoms): 216 to 1,384 s each on 16 vCPUs (AMD EPYC, Intel Xeon).", "levels of the glass in our DFT code, once with HSE06 and twice with dielectric-dependent PBE0, 6 runs (125 atoms): 397 to 1,315 s each on 16 vCPUs (AMD EPYC, Intel Xeon).", "melt and quench of the insulator on the channel with PET-MAD, 10 runs (239 atoms): 764 to 2,021 s each on 16 vCPUs (AMD EPYC, Intel Xeon).", "r²SCAN relaxation of the stack in our DFT code, 10 runs (239 atoms): 159 to 320 s each on 16 vCPUs (AMD EPYC, Intel Xeon)."]}